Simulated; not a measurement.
{"material": "amorphous SiO₂/largely crystalline HfO₂ with an oxide layer of 75% La and 25% Mg", "family": "dipole layers between amorphous silica and largely crystalline hafnia", "design": {"dopant": "La", "codopant": "Mg", "share": 25}, "added_cations_1e14_per_cm2": {"La": 5.44, "Mg": 1.81}, "method": "Learned potentials made this structure. NEP89 quenched the two films, and PET-MAD relaxed them, and then, with every mass set to 25 u, melted the middle of the stack at 5000 K, held it at 3200 K for 4.5 ps, cooled it to 1400 K in 9 ps and then to 100 K, and relaxed it. r²SCAN at 500 eV (PAW, Γ point, dipole correction) then relaxed it for up to 12 steps, towards 0.12 eV/Å. Atoms tagged 0 stayed where the potentials put them, and those tagged 2 moved as one body. The undoped stacks' and crystalline oxides' values were calculated beforehand in the DFT code, with the same PAW files. A threshold shift is the vacuum step of a blank, which is the same stack with a layer of HfO₂, less this stack's.", "check_against_measurements": "This method missed its check: for six elements, differences between mean shifts were 0.32 V off, where 0.25 was allowed and predicting no change gives 0.44. That supports a large change's direction, and not its size. The other quantities are unchecked.", "limits": "There is no silicon channel, gate metal or fixed charge, and the layer was put at the interface by hand. The potentials have no explicit long-range electrostatics. PET-MAD's energies favour large dipoles more than r²SCAN's do, so it probably exaggerates differences between layers. The slab's free faces can set its gap. The melt's height is fixed by an assumed volume for each oxide, which the added thickness mostly repeats.", "note": "This is one small glass. Its step scatters from glass to glass by 0.6 to 1.2 V, depending on the layer, so only the mean of many is a prediction. A state's shares are as the DFT code divides it among the atoms, and another division would give other shares.", "zero_of_the_shifts": "The blank only adds HfO₂ to HfO₂, which should shift nothing, yet its vacuum step lies 0.26 ± 0.05 V from that of the stack with no layer, for an unknown cause. So the zero of these shifts is unsure by about that much, and those from the blank were mostly more negative than the measured ones.", "threshold_shift_of_all_cells_V": {"mean": -0.544, "standard_error": 0.069, "cells": 126, "mean_from_the_stack_with_no_layer": -0.279}, "r2SCAN": {"vacuum_step_hafnia_less_silica_eV": -1.44, "slab_gap_eV": 4.33, "highest_filled_state_shares": {"O": 0.96, "Si": 0.01, "Hf": 0.02, "La": 0.01, "Mg": 0.01}, "lowest_empty_state_shares": {"O": 0.4, "Si": 0.0, "Hf": 0.57, "La": 0.02, "Mg": 0.0}, "threshold_shift_V": 0.692, "largest_force_left_eV_per_angstrom": 0.097, "dopants": {"La": {"effective_coordination_number": 4.93, "oxygen_bond_angstrom": 2.382, "share_of_its_oxygens_on_Si": 0.44, "share_of_its_oxygens_on_Hf": 0.63}, "Mg": {"effective_coordination_number": 4.26, "oxygen_bond_angstrom": 2.02, "share_of_its_oxygens_on_Si": 0.67, "share_of_its_oxygens_on_Hf": 0.56}}, "Si_O_Si_bridges": 39, "oxygens_on_one_Si": 18, "O_O_bonds": 0}, "structure_from_the_learned_potentials": {"cell_angstrom": [10.5, 10.5, 29.0], "elements": "O Si Si O Si Si O O O O O O O O Si Si O Si O O Si O Si O O O O O O O O O Si Si Si Si O Si O O O O O O O O O Si Si Si O O Si O Si Si Si O O Si O Si O O O O O O O O Si O O O O Hf O Hf Hf O O Hf O O Hf O O O O O O O O O Hf O O O O Hf Hf O Hf Hf Hf O O Hf O Hf O O Hf Hf Hf O Hf O Hf Hf O Hf O O O O O O O O O O O O Hf O O Hf O O Hf Hf O O La O O O La Mg O O La La O O O Mg O La O O La", "tags": "0011110101001001111010101000011110000011100111111000010001011110000010012121122121112112222211121212122112222122222112121111111221211112222112121111111111111111111", "positions_angstrom": [[3.792, 8.636, 7.643], [7.759, 6.128, 5.91], [9.89, 1.286, 9.507], [0.188, 10.058, 15.395], [0.146, 8.702, 9.039], [1.894, 2.815, 10.481], [2.529, 9.743, 5.714], [4.058, 5.302, 9.826], [0.84, 8.974, 7.517], [9.618, 7.377, 8.965], [9.82, 1.981, 8.045], [0.315, 0.647, 6.025], [0.664, 1.757, 10.387], [5.934, 2.507, 5.619], [5.158, 8.145, 8.384], [3.791, 8.837, 13.171], [4.455, 4.825, 14.494], [3.134, 1.697, 8.814], [1.987, 3.929, 14.566], [5.305, 6.587, 8.002], [0.48, 3.515, 14.969], [7.894, 6.068, 7.521], [7.609, 10.277, 13.102], [7.062, 10.428, 5.574], [6.437, 3.031, 9.702], [6.581, 5.103, 5.462], [7.075, 1.338, 7.771], [5.059, 8.904, 5.336], [7.426, 7.683, 5.501], [5.252, 8.45, 9.968], [1.142, 8.299, 10.231], [4.492, 9.909, 12.013], [7.903, 3.48, 10.354], [0.003, 4.905, 6.048], [1.467, 10.311, 6.798], [2.9, 5.617, 5.843], [6.392, 8.9, 7.641], [5.436, 4.038, 5.927], [9.943, 7.161, 14.072], [7.594, 9.628, 14.607], [6.055, 0.502, 10.256], [0.161, 3.307, 5.895], [8.515, 2.015, 5.722], [7.705, 3.808, 11.903], [0.635, 2.401, 16.175], [8.656, 2.018, 10.264], [2.375, 3.14, 8.902], [3.573, 3.481, 14.667], [6.096, 1.594, 9.02], [7.073, 1.446, 6.153], [10.377, 5.223, 7.647], [4.625, 1.343, 8.351], [3.629, 8.592, 6.007], [8.665, 4.76, 9.62], [6.535, 8.962, 6.002], [9.963, 1.967, 6.425], [4.356, 5.309, 8.266], [1.728, 4.078, 11.379], [9.2, 5.596, 5.327], [9.902, 6.434, 15.508], [3.205, 1.675, 10.546], [5.754, 9.584, 11.003], [9.865, 10.147, 9.392], [1.372, 5.433, 5.375], [4.016, 4.548, 5.256], [2.956, 5.472, 7.468], [5.168, 4.098, 7.542], [2.117, 0.875, 7.872], [10.09, 2.918, 13.756], [3.246, 7.139, 5.435], [9.157, 5.873, 8.5], [7.307, 4.125, 14.71], [4.267, 7.496, 23.744], [4.113, 1.49, 19.717], [0.77, 10.31, 23.699], [8.947, 0.05, 16.203], [4.149, 9.235, 19.872], [0.769, 3.69, 22.209], [4.27, 8.942, 22.222], [0.724, 1.118, 19.772], [6.021, 5.105, 21.728], [2.342, 5.197, 19.608], [9.145, 0.101, 12.774], [10.118, 4.813, 15.48], [4.268, 3.689, 22.212], [8.211, 1.689, 15.434], [2.287, 9.303, 17.895], [6.021, 10.355, 21.738], [0.768, 5.055, 23.684], [7.767, 10.309, 23.699], [7.771, 5.056, 23.684], [2.519, 5.104, 21.728], [9.392, 1.003, 18.003], [8.398, 6.697, 16.219], [2.556, 0.15, 19.565], [7.766, 2.252, 23.74], [0.547, 6.306, 19.473], [7.766, 7.496, 23.743], [2.897, 6.788, 18.465], [6.018, 6.351, 23.314], [8.12, 2.746, 13.581], [4.267, 2.25, 23.742], [0.769, 8.943, 22.225], [7.59, 7.766, 17.795], [6.15, 5.356, 19.591], [2.52, 2.575, 21.927], [9.519, 7.829, 21.933], [7.769, 8.942, 22.223], [9.518, 10.355, 21.743], [0.703, 2.532, 18.261], [6.018, 7.828, 21.932], [2.518, 10.356, 21.74], [9.518, 6.35, 23.315], [9.517, 1.108, 23.324], [2.518, 6.351, 23.314], [0.761, 3.827, 20.115], [9.484, 4.977, 19.66], [0.769, 2.252, 23.739], [9.684, 10.169, 19.57], [6.018, 1.104, 23.321], [7.334, 9.705, 17.228], [0.949, 7.827, 18.193], [4.261, 4.315, 19.972], [7.891, 9.324, 20.04], [5.838, 7.55, 16.625], [3.793, 2.25, 13.642], [7.67, 3.965, 20.09], [9.518, 2.576, 21.929], [4.273, 10.308, 23.696], [2.305, 3.943, 18.115], [4.27, 5.055, 23.685], [6.025, 2.006, 17.894], [2.452, 1.431, 17.931], [0.831, 9.059, 20.063], [4.276, 8.217, 18.06], [9.52, 5.104, 21.727], [6.017, 2.576, 21.928], [7.768, 3.691, 22.21], [2.519, 7.83, 21.932], [5.835, 7.314, 19.082], [4.219, 2.905, 18.143], [2.519, 1.106, 23.322], [9.607, 8.731, 18.032], [0.769, 7.496, 23.743], [2.551, 0.51, 15.822], [5.682, 4.58, 17.843], [2.579, 9.708, 13.811], [6.991, 9.205, 11.968], [0.303, 9.095, 13.257], [4.687, 1.442, 12.212], [3.861, 2.747, 16.125], [6.726, 1.178, 13.003], [7.62, 3.381, 16.945], [2.326, 6.254, 10.834], [8.08, 6.247, 19.05], [9.64, 3.838, 18.072], [4.963, 8.49, 14.215], [5.946, 9.384, 15.709], [0.583, 7.004, 16.465], [6.109, 6.205, 14.672], [4.564, 9.917, 16.998], [3.199, 7.54, 12.446], [6.083, 0.275, 19.31]]}, "structure_after_r2SCAN": {"cell_angstrom": [10.5, 10.5, 29.0], "elements": "O Si Si O Si Si O O O O O O O O Si Si O Si O O Si O Si O O O O O O O O O Si Si Si Si O Si O O O O O O O O O Si Si Si O O Si O Si Si Si O O Si O Si O O O O O O O O Si O O O O Hf O Hf Hf O O Hf O O Hf O O O O O O O O O Hf O O O O Hf Hf O Hf Hf Hf O O Hf O Hf O O Hf Hf Hf O Hf O Hf Hf O Hf O O O O O O O O O O O O Hf O O Hf O O Hf Hf O O La O O O La Mg O O La La O O O Mg O La O O La", "tags": "0011110101001001111010101000011110000011100111111000010001011110000010012121122121112112222211121212122112222122222112121111111221211112222112121111111111111111111", "positions_angstrom": [[3.792, 8.636, 7.643], [7.759, 6.128, 5.91], [9.843, 1.286, 9.503], [0.141, 10.247, 15.178], [0.115, 8.727, 9.03], [1.846, 2.798, 10.446], [2.529, 9.743, 5.714], [4.035, 5.293, 9.821], [0.84, 8.974, 7.517], [9.629, 7.374, 8.959], [9.82, 1.981, 8.045], [0.315, 0.647, 6.025], [0.639, 1.71, 10.377], [5.934, 2.507, 5.619], [5.158, 8.145, 8.384], [3.74, 8.886, 13.029], [4.408, 4.861, 14.093], [3.133, 1.701, 8.803], [1.914, 4.131, 14.335], [5.305, 6.587, 8.002], [0.406, 3.718, 14.746], [7.894, 6.068, 7.521], [7.576, 10.373, 12.971], [7.062, 10.428, 5.574], [6.402, 3.061, 9.652], [6.581, 5.103, 5.462], [7.075, 1.338, 7.771], [5.059, 8.904, 5.336], [7.426, 7.683, 5.501], [5.259, 8.434, 9.96], [1.076, 8.385, 10.269], [4.448, 9.955, 11.893], [7.858, 3.51, 10.304], [0.003, 4.905, 6.048], [1.467, 10.311, 6.798], [2.9, 5.617, 5.843], [6.392, 8.9, 7.641], [5.436, 4.038, 5.927], [9.919, 7.33, 13.797], [7.583, 9.728, 14.473], [6.085, 0.505, 10.197], [0.161, 3.307, 5.895], [8.515, 2.015, 5.722], [7.608, 3.892, 11.822], [0.559, 2.626, 15.966], [8.62, 2.054, 10.242], [2.344, 3.13, 8.877], [3.468, 3.6, 14.441], [6.093, 1.612, 9.0], [7.073, 1.446, 6.153], [10.377, 5.223, 7.647], [4.625, 1.343, 8.351], [3.629, 8.592, 6.007], [8.667, 4.764, 9.6], [6.535, 8.962, 6.002], [9.963, 1.967, 6.425], [4.356, 5.309, 8.266], [1.65, 4.069, 11.325], [9.2, 5.596, 5.327], [9.842, 6.64, 15.25], [3.176, 1.684, 10.527], [5.743, 9.612, 10.945], [9.788, 10.15, 9.355], [1.372, 5.433, 5.375], [4.016, 4.548, 5.256], [2.956, 5.472, 7.468], [5.168, 4.098, 7.542], [2.117, 0.875, 7.872], [10.02, 3.08, 13.554], [3.246, 7.139, 5.435], [9.157, 5.873, 8.5], [7.267, 4.222, 14.595], [4.158, 7.739, 23.505], [3.988, 1.697, 19.506], [0.66, 10.553, 23.46], [8.895, 0.133, 16.026], [4.029, 9.428, 19.637], [0.66, 3.933, 21.97], [4.16, 9.185, 21.983], [0.618, 1.34, 19.542], [5.912, 5.348, 21.489], [2.236, 5.421, 19.364], [9.08, 0.269, 12.598], [10.063, 5.028, 15.232], [4.159, 3.932, 21.973], [8.158, 1.783, 15.27], [2.194, 9.506, 17.666], [5.912, 10.598, 21.499], [0.659, 5.299, 23.445], [7.657, 10.552, 23.46], [7.662, 5.3, 23.446], [2.41, 5.347, 21.49], [9.24, 1.235, 17.792], [8.352, 6.919, 15.965], [2.441, 0.357, 19.328], [7.657, 2.495, 23.501], [0.442, 6.536, 19.22], [7.657, 7.74, 23.504], [2.782, 6.986, 18.202], [5.908, 6.595, 23.075], [8.06, 2.828, 13.471], [4.157, 2.493, 23.504], [0.66, 9.187, 21.986], [7.488, 7.935, 17.541], [6.054, 5.565, 19.351], [2.41, 2.818, 21.688], [9.41, 8.072, 21.694], [7.659, 9.186, 21.984], [9.408, 10.599, 21.504], [0.62, 2.757, 18.034], [5.908, 8.072, 21.692], [2.409, 10.599, 21.501], [9.409, 6.594, 23.076], [9.408, 1.351, 23.084], [2.409, 6.594, 23.075], [0.662, 4.058, 19.885], [9.393, 5.207, 19.422], [0.659, 2.495, 23.5], [9.573, 10.401, 19.333], [5.909, 1.348, 23.082], [7.194, 9.866, 17.047], [0.848, 8.05, 17.94], [4.158, 4.536, 19.738], [7.805, 9.532, 19.823], [5.754, 7.672, 16.411], [3.596, 2.243, 13.546], [7.578, 4.182, 19.845], [9.408, 2.82, 21.69], [4.163, 10.551, 23.457], [2.209, 4.158, 17.897], [4.16, 5.298, 23.446], [5.895, 2.168, 17.696], [2.353, 1.635, 17.711], [0.712, 9.28, 19.818], [4.165, 8.398, 17.82], [9.41, 5.347, 21.488], [5.907, 2.819, 21.689], [7.658, 3.934, 21.971], [2.41, 8.073, 21.693], [5.72, 7.516, 18.862], [4.124, 3.109, 17.943], [2.409, 1.35, 23.083], [9.517, 8.999, 17.744], [0.659, 7.739, 23.504], [2.444, 0.714, 15.585], [5.612, 4.757, 17.615], [2.564, 9.79, 13.67], [6.981, 9.239, 11.899], [0.298, 9.249, 12.984], [4.608, 1.477, 12.153], [3.766, 2.987, 15.938], [6.628, 1.234, 12.904], [7.568, 3.452, 16.814], [2.254, 6.233, 10.797], [7.982, 6.469, 18.834], [9.576, 4.083, 17.837], [4.943, 8.518, 14.019], [5.87, 9.504, 15.489], [0.506, 7.228, 16.215], [6.032, 6.267, 14.488], [4.456, 10.067, 16.723], [3.093, 7.606, 12.332], [5.957, 0.416, 19.062]]}, "run_times": ["melt and quench of 2 cells with the learned potential PET-MAD, 64 runs (163 atoms): 2,056 to 5,463 s each on 4 vCPUs (AMD EPYC, Intel Xeon).", "r²SCAN relaxation, 126 runs (163 atoms): 130 to 1,142 s each on 16 vCPUs (AMD EPYC, Intel Xeon).", "HSE06 single point, 4 runs (163 atoms): 418 to 1,018 s each on 16 vCPUs (AMD EPYC, Intel Xeon)."]}